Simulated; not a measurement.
{"formula": "Zr6NiSn2", "space_group": "P-62m", "property": "Mössbauer parameters", "of": {"nucleus": "119Sn"}, "method": {"name": "r²SCAN", "program": "dft", "known_error": "In our tests its isomer shifts missed 27 measured ones by 0.12 mm/s on average, and its splittings were typically a quarter off, and too large for tin(II)."}, "notes": ["The parameters are for atoms at rest. Velocities are for the γ ray of 23.87 keV. The splitting has the sign of eQVzz, for the excited level's tabulated quadrupole moment Q of −132 mb (Stone, IAEA, INDC(NDS)-0833, 2021).", "The isomer shift is against CaSnO₃ or SnO₂, from the density at the nucleus by a straight line that is fitted to the measured shifts of 27 sites. How well it ranks similar crystals hasn't been tested.", "Spin–orbit coupling is left out, which can move the gradients at and beside Sn. In our tests it moved some heavy elements' by next to nothing, and Bi's in Bi₂Se₃ by over half."], "values": {"sites": {"Sn": {"isomer_shift_mm_per_s": 1.72, "quadrupole_splitting_mm_per_s": -1.14, "Vzz_1e21_V_per_m2": 13.7, "asymmetry": 0, "Vzz_axis": "along c"}}}, "structure": {"cell": {"a": 7.93, "c": 3.556}, "sites": [["Zr", "3f", 0.3984, 0, 0], ["Zr", "3g", 0.7573, 0, 0.5], ["Ni", "1a", 0, 0, 0], ["Sn", "2d", "1/3", "2/3", 0.5]], "relaxed_in": "r²SCAN", "starting_structure": "a calculated one from the Materials Project"}, "ground_state": {"method": "r²SCAN", "program": "dft", "energy_above_hull_meV_per_atom": 0, "magnetic_order": "none"}, "notes_on_the_results": {"notes": ["By Löwdin's projections, Sn's valence shell holds 1.34 s and 3.18 p electrons, of which the p orbital along the axis of Vzz holds 0.95 electrons, and the two across it 1.12 each on average. These counts move charge from anions to cations, so they compare only between sites with like neighbours, and to about 0.03 electron. In our tests an imbalance of under 0.2 electron followed the gradient poorly. In a few test crystals an s electron was worth about +3.6 mm/s of shift, and a p electron −0.4."]}, "run_times": {"this_property": ["r²SCAN single point with electric field gradients (9 atoms, 2,783 k-points): 21 s on 16 vCPUs (AMD EPYC).", "r²SCAN single point with electric field gradients (9 atoms, 1,152 k-points): 45 s on 4 vCPUs (AMD EPYC).", "r²SCAN single point (9 atoms, 686 k-points): 40 s on 4 vCPUs (AMD EPYC).", "Together these used 11 vCPU-minutes."]}}